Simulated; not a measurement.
{"formula": "Mn3CrO6", "space_group": "R-3", "property": "infrared spectrum", "method": {"name": "r²SCAN+U (U = 1.7 eV on Mn and 1 eV on Cr), from the harmonic vibrations at Γ and the Born charges, with those charges from Berry phases, and with the electronic permittivity in HSE06", "program": "dft", "known_error": "In our tests of r²SCAN on 200 measured infrared and Raman lines of 41 crystals, half of the frequencies were within 1.6% and nine in ten within 7%, soft ones worst, but no intensity was compared with a measurement; none of those tests was on a magnet."}, "notes": ["In our tests HSE06's electronic permittivity was 5% below the measured one in MnO, and 7 to 25% below PBEsol+U's in four oxides.", "By symmetry, the optical modes are 9Ag + 9Eg, seen in Raman spectra alone; and 10Au + 10Eu, seen in infrared spectra alone.", "Only a few kinds of bond are examined in naming a mode's motion, so it may also stretch others.", "The lines are at their harmonic, transverse frequencies. Stability away from Γ wasn't calculated. Intensities are areas, averaged over directions and for a mole of the formula as it's written. A relative one has the largest as 100, and is null where symmetry forbids the line. Brackets give the direction of the field that is absorbed. Only the main shares of the kinetic energy are given.", "The remaining notes are on the crystal's structure and ground state.", "In our tests on oxides, the gap in r²SCAN with a U missed measured ones by 0.5 eV on average, and was about as often too wide as too narrow.", "r²SCAN+U can choose the wrong magnetic order, or give one to a crystal that really has none."], "caution": "Some of these results are doubtful; see the notes after them.", "values": {"infrared_active_lines": 20, "strongest_line_cm-1": 448, "its_intensity_km_per_mol": 1568, "total_intensity_km_per_mol": 8131, "highest_polar_longitudinal_frequency_cm-1": 712, "lines": [{"frequency_cm-1": 104, "symmetry": "Eu (⊥ c)", "relative_intensity": 23, "raman_active": false, "kinetic_energy": "Mn 87%"}, {"frequency_cm-1": 109, "symmetry": "Au (∥ c)", "relative_intensity": 10, "raman_active": false, "kinetic_energy": "Mn 85%"}, {"frequency_cm-1": 172, "symmetry": "Eg", "relative_intensity": null, "raman_active": true, "kinetic_energy": "Mn 96%"}, {"frequency_cm-1": 201, "symmetry": "Ag", "relative_intensity": null, "raman_active": true, "kinetic_energy": "Mn 89%"}, {"frequency_cm-1": 203, "symmetry": "Au (∥ c)", "relative_intensity": 0, "raman_active": false, "kinetic_energy": "O 43%, Mn 32%, Cr 25%"}, {"frequency_cm-1": 211, "symmetry": "Ag", "relative_intensity": null, "raman_active": true, "kinetic_energy": "Mn 74%, O 26%"}, {"frequency_cm-1": 211, "symmetry": "Eu (⊥ c)", "relative_intensity": 7, "raman_active": false, "kinetic_energy": "Cr 41%, Mn 30%, O 28%"}, {"frequency_cm-1": 242, "symmetry": "Ag", "relative_intensity": null, "raman_active": true, "kinetic_energy": "Mn 80%, O 20%"}, {"frequency_cm-1": 245, "symmetry": "Eu (⊥ c)", "relative_intensity": 24, "raman_active": false, "kinetic_energy": "O 74%, Mn 20%"}, {"frequency_cm-1": 253, "symmetry": "Eg", "relative_intensity": null, "raman_active": true, "kinetic_energy": "O 67%, Mn 33%"}, {"frequency_cm-1": 261, "symmetry": "Eg", "relative_intensity": null, "raman_active": true, "kinetic_energy": "Mn 62%, O 38%"}, {"frequency_cm-1": 265, "symmetry": "Au (∥ c)", "relative_intensity": 1, "raman_active": false, "kinetic_energy": "O 47%, Cr 42%"}, {"frequency_cm-1": 284, "symmetry": "Ag", "relative_intensity": null, "raman_active": true, "kinetic_energy": "O 82%, Mn 18%"}, {"frequency_cm-1": 296, "symmetry": "Au (∥ c)", "relative_intensity": 19, "raman_active": false, "kinetic_energy": "Mn 34%, Cr 34%, O 32%"}, {"frequency_cm-1": 324, "symmetry": "Au (∥ c)", "relative_intensity": 7, "raman_active": false, "kinetic_energy": "O 58%, Mn 33%"}, {"frequency_cm-1": 332, "symmetry": "Eg", "relative_intensity": null, "raman_active": true, "kinetic_energy": "O 55%, Mn 45%"}, {"frequency_cm-1": 333, "symmetry": "Eu (⊥ c)", "relative_intensity": 2, "raman_active": false, "kinetic_energy": "O 47%, Cr 29%, Mn 24%"}, {"frequency_cm-1": 364, "symmetry": "Ag", "relative_intensity": null, "raman_active": true, "kinetic_energy": "O 86%"}, {"frequency_cm-1": 367, "symmetry": "Eu (⊥ c)", "relative_intensity": 0, "raman_active": false, "kinetic_energy": "Cr 46%, O 37%, Mn 17%"}, {"frequency_cm-1": 382, "symmetry": "Eg", "relative_intensity": null, "raman_active": true, "kinetic_energy": "O 69%, Mn 31%"}, {"frequency_cm-1": 401, "symmetry": "Eu (⊥ c)", "relative_intensity": 8, "raman_active": false, "kinetic_energy": "Mn 36%, Cr 32%, O 32%"}, {"frequency_cm-1": 433, "symmetry": "Au (∥ c)", "relative_intensity": 0, "raman_active": false, "kinetic_energy": "O 70%, Cr 18%", "motion": "stretches Mn–O"}, {"frequency_cm-1": 448, "symmetry": "Eu (⊥ c)", "relative_intensity": 100, "raman_active": false, "kinetic_energy": "O 75%, Mn 15%", "motion": "stretches Mn–O"}, {"frequency_cm-1": 453, "symmetry": "Eg", "relative_intensity": null, "raman_active": true, "kinetic_energy": "O 87%", "motion": "stretches Mn–O"}, {"frequency_cm-1": 472, "symmetry": "Au (∥ c)", "relative_intensity": 59, "raman_active": false, "kinetic_energy": "O 69%, Cr 23%", "motion": "stretches Mn–O"}, {"frequency_cm-1": 474, "symmetry": "Ag", "relative_intensity": null, "raman_active": true, "kinetic_energy": "O 89%", "motion": "stretches Mn–O"}, {"frequency_cm-1": 491, "symmetry": "Au (∥ c)", "relative_intensity": 23, "raman_active": false, "kinetic_energy": "O 71%, Mn 20%", "motion": "stretches Cr–O and Mn–O"}, {"frequency_cm-1": 497, "symmetry": "Eu (⊥ c)", "relative_intensity": 50, "raman_active": false, "kinetic_energy": "O 86%", "motion": "stretches Mn–O"}, {"frequency_cm-1": 509, "symmetry": "Ag", "relative_intensity": null, "raman_active": true, "kinetic_energy": "O 93%", "motion": "stretches Mn–O"}, {"frequency_cm-1": 510, "symmetry": "Eg", "relative_intensity": null, "raman_active": true, "kinetic_energy": "O 93%", "motion": "stretches Mn–O"}, {"frequency_cm-1": 544, "symmetry": "Au (∥ c)", "relative_intensity": 70, "raman_active": false, "kinetic_energy": "O 81%", "motion": "stretches Mn–O"}, {"frequency_cm-1": 570, "symmetry": "Eu (⊥ c)", "relative_intensity": 89, "raman_active": false, "kinetic_energy": "O 89%", "motion": "stretches Cr–O and Mn–O"}, {"frequency_cm-1": 584, "symmetry": "Eg", "relative_intensity": null, "raman_active": true, "kinetic_energy": "O 95%", "motion": "stretches Mn–O and Cr–O"}, {"frequency_cm-1": 597, "symmetry": "Eu (⊥ c)", "relative_intensity": 13, "raman_active": false, "kinetic_energy": "O 93%", "motion": "stretches Mn–O"}, {"frequency_cm-1": 613, "symmetry": "Eg", "relative_intensity": null, "raman_active": true, "kinetic_energy": "O 94%", "motion": "stretches Mn–O"}, {"frequency_cm-1": 628, "symmetry": "Au (∥ c)", "relative_intensity": 11, "raman_active": false, "kinetic_energy": "O 94%", "motion": "stretches Mn–O and Cr–O"}, {"frequency_cm-1": 629, "symmetry": "Ag", "relative_intensity": null, "raman_active": true, "kinetic_energy": "O 96%", "motion": "stretches Mn–O"}, {"frequency_cm-1": 657, "symmetry": "Ag", "relative_intensity": null, "raman_active": true, "kinetic_energy": "O 97%", "motion": "stretches Mn–O and Cr–O"}]}, "structure": {"cell": {"a": 8.611, "c": 9.589}, "sites": [["Mn", "18f", 0.0376, 0.2796, 0.2011], ["Cr", "3a", 0, 0, 0], ["Cr", "3b", 0, 0, 0.5], ["O", "18f", 0.0028, 0.1983, 0.3929], ["O", "18f", 0.0035, 0.1804, 0.873]], "relaxed_in": "r²SCAN+U (U = 1.7 eV on Mn and 1 eV on Cr)", "starting_structure": "a calculated one from the Open Quantum Materials Database"}, "ground_state": {"method": "r²SCAN+U", "program": "dft", "energy_above_hull_meV_per_atom": 67, "magnetic_order": "ferromagnetic"}, "notes_on_the_results": {"notes": ["The second strongest line, at 570 cm⁻¹, is 89% as strong as the strongest, so a small error could make them change places.", "The Born charges, as means over directions and each element's atoms, are 3.40 for Mn, 2.75 for Cr and −2.16 for O. A line's dipole needn't follow from the mean Born charges, since their principal values run from 2.77 to 3.97 for Mn, from 1.44 to 3.67 for Cr and from −3.25 to −1.18 for O.", "The remaining notes are on the crystal's structure and ground state.", "The crystal lies 67 meV per atom above another structure of this formula, one from our own calculations in space group Ia-3."]}, "run_times": {"this_property": ["r²SCAN+U finite-difference Γ-point phonons with their ground state (20 atoms, 196 k-points, spin-polarised): 9.4 min on 16 vCPUs (AMD EPYC).", "r²SCAN+U single point with Berry-phase polarisation, 21 runs (20 atoms, 7×7×7 k-mesh, spin-polarised): 22 to 93 s each on 16 vCPUs, summing to 27 min.", "HSE06 single point (20 atoms, 54 k-points, spin-polarised): 2.3 min on 16 vCPUs (AMD EPYC).", "HSE06 DFPT permittivity and Born charges with their ground state (20 atoms, 54 k-points, further k-points of its own for the field's response, spin-polarised): 3.8 min on 32 vCPUs (AMD EPYC).", "Together these used 12 vCPU-hours."]}}